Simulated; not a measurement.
{"formula": "RbCoNbSe3", "space_group": "P2_1/m", "property": "relaxed structure and formation energy", "method": {"name": "r²SCAN", "program": "dft", "known_error": "On compounds other than oxides and halides in our tests, it missed measured formation enthalpies by 0.06 eV per atom and volumes by 1.6% on average. Its competing phases and elements may have used any of our builds. Put on one zero, their energies agreed within 0.13 meV per atom in nine of ten, but about one magnetic run in fifty ended in another state."}, "notes": ["A learned potential took the relaxation's first steps, and DFT finished it. No distortion of lower symmetry was looked for, except any that an order of spins or orbitals brings, so the crystal may be unstable against one.", "The hull is built from a list of measured and predicted phases of these elements, in the same method. Most of those were relaxed by a learned potential and then loosely by DFT, which in a few left the potential's cell as it was.", "In our tests the cohesive energies of 22 transition metals missed by 0.4 eV per atom on average, and a compound carries its elements' errors in proportion.", "A label such as Se1 counts that element's sites, in the structure's order.", "Our list of phases has no other structure of this formula, so none was compared.", "Its gap is called direct or indirect in the zone of the magnetic cell, which is twice as large as the crystal's primitive cell and folds its bands.", "r²SCAN's large moments can open a gap in a chalcogenide or pnictide of Fe, Co or Ni that is really a metal, as FeSe is, though a real gap may also be over twice as wide.", "r²SCAN can choose the wrong magnetic order, or give one to a crystal that really has none.", "r²SCAN puts the magnetic metals Cr, Fe and Co too low in energy beside many of their compounds, so this crystal's energy above the hull may be too high."], "values": {"formation_energy_eV_per_atom": -0.955, "energy_above_hull_meV_per_atom": 35, "cohesive_energy_eV_per_atom": 4.2, "band_gap_eV": 0.22, "gap_is_direct": false, "least_direct_gap_eV": 0.42, "density_g_per_cm3": 5.35, "volume_Å3_per_atom": 24.53, "magnetic_order": "antiferromagnetic", "kind_of_order_is_decided_in_this_method": true, "net_moment_μB_per_formula_unit": 0.0, "dimensions_of_bonding": 3, "is_polar": false, "nearest_neighbours_Å": {"Co–Se": 2.37, "Nb–Se": 2.54, "Rb–Se": 3.36}, "neighbours": {"Rb": "7 Se at 3.36 to 3.57 Å", "Co": "4 Se (1 at 2.37, 2 at 2.43 and 1 at 2.45 Å), 2 Co at 2.72 Å and 2 Nb at 2.82 Å [CoSe₄ tetrahedron, angles 99 to 116°]", "Nb": "6 Se at 2.54 to 2.74 Å and 2 Co at 2.82 Å [NbSe₆ octahedron, angles 79 to 105°]", "Se1": "1 Co at 2.37 Å, 2 Nb at 2.61 Å and 3 Rb (2 at 3.43 and 1 at 3.57 Å)", "Se2": "3 Nb (2 at 2.69 and 1 at 2.74 Å) and 2 Rb at 3.36 Å", "Se3": "3 Co (2 at 2.43 and 1 at 2.45 Å), 1 Nb at 2.54 Å and 2 Rb at 3.47 Å"}, "shortest_distances_of_other_pairs_Å": {"Rb–Rb": 3.71, "Nb–Nb": 3.71}, "lowest_mixture_of_other_formulas": [{"formula": "RbNb2Se4", "space_group": "Pbcm", "share_of_atoms": 0.467, "formation_energy_eV_per_atom": -1.216, "structure_is_by_analogy": true}, {"formula": "Rb3NbSe4", "space_group": "Pnma", "share_of_atoms": 0.267, "formation_energy_eV_per_atom": -1.357, "structure_is_by_analogy": true}, {"formula": "CoSe", "space_group": "F-43m", "share_of_atoms": 0.2, "formation_energy_eV_per_atom": -0.304, "structure_is_by_analogy": true}, {"formula": "Co", "share_of_atoms": 0.067}], "energy_above_that_mixture_meV_per_atom": 35}, "structure": {"cell": {"a": 9.01, "b": 3.708, "c": 9.861, "beta": 116.68}, "sites": [["Rb", "2e", 0.2455, 0.25, 0.2582], ["Co", "2e", 0.086, 0.25, 0.6079], ["Nb", "2e", 0.7042, 0.25, 0.1755], ["Se", "2e", 0.1115, 0.25, 0.8577], ["Se", "2e", 0.5281, 0.25, 0.8652], ["Se", "2e", 0.7834, 0.25, 0.4572]], "relaxed_in": "r²SCAN", "before_relaxation": {"source": "a calculated one from the Alexandria database", "space_group": "P2_1/m", "cell": {"a": 9.153, "b": 3.68, "c": 9.899, "beta": 117.17}, "sites": [["Rb", "2e", 0.245, 0.25, 0.2561], ["Co", "2e", 0.0858, 0.25, 0.6067], ["Nb", "2e", 0.7065, 0.25, 0.175], ["Se", "2e", 0.1093, 0.25, 0.8558], ["Se", "2e", 0.5264, 0.25, 0.8642], ["Se", "2e", 0.7899, 0.25, 0.4575]]}}, "notes_on_the_results": {"notes": ["Through its 4 Se, Co shares edges with 2 Co and 2 Nb, and corners with 2 Co (Co–Se–Co 99°) and 1 Nb. Through its 6 Se, Nb shares edges with 2 Co and 4 Nb, and a corner with 1 Co. That count leaves out Rb.", "The formation energy is relative to bcc Rb, ferromagnetic fcc Co (lower in r²SCAN than its usual form), bcc Nb and trigonal Se."]}, "run_times": {"relaxation_and_ground_state": ["The learned potential PET-OMat, first guess at the structure, which DFT may not use (12 atoms): 16 s on 4 vCPUs (AMD EPYC).", "r²SCAN single point (12 atoms, 40 k-points, spin-polarised): 60 s on 4 vCPUs (Intel Xeon).", "r²SCAN single point, 4 runs (12 atoms, spin-polarised, light settings): from 23 s (100 k-points) to 4.0 min (120 k-points) on 16 vCPUs (Intel Xeon), summing to 5.5 min.", "r²SCAN relaxation (12 atoms, 140 k-points, spin-polarised, 6 steps): 54 s on 16 vCPUs (Intel Xeon).", "r²SCAN single point (12 atoms, 120 k-points, light settings): 25 s on 4 vCPUs (Intel Xeon).", "r²SCAN single point, 20 runs (spin-polarised): from 11 s (12 atoms, 120 k-points, light settings) to 2.1 min (48 atoms, 32 k-points, light settings) on 16 vCPUs (Intel Xeon), summing to 14 min.", "r²SCAN single point with band energies, 3 runs (24 atoms, 160 k-points, spin-polarised): from 1.8 min (bands at 65 k-points) to 4.2 min (bands at 102 k-points) on 16 vCPUs (Intel Xeon), summing to 8.2 min.", "Together these used 7.7 vCPU-hours."]}}